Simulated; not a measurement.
{"formula": "PdCrF6", "space_group": "P-1", "property": "infrared spectrum", "method": {"name": "r²SCAN+U (U = 1 eV on Cr), from the harmonic vibrations at Γ and the Born charges, with those charges from Berry phases, and with the electronic permittivity in HSE06", "program": "dft", "known_error": "In our tests of r²SCAN on 200 measured infrared and Raman lines of 41 crystals, half of the frequencies were within 1.6% and nine in ten within 7%, soft ones worst, but no intensity was compared with a measurement; none of those tests was on a magnet."}, "notes": ["In our tests HSE06's electronic permittivity was 5% below the measured one in MnO, and 7 to 25% below PBEsol+U's in four oxides.", "By symmetry, the optical modes are 9Ag, seen in Raman spectra alone; and 12Au, seen in infrared spectra alone.", "Only a few kinds of bond are examined in naming a mode's motion, so it may also stretch others.", "The lines are at their harmonic, transverse frequencies. Stability away from Γ wasn't calculated. Intensities are areas, averaged over directions and for a mole of the formula as it's written. A relative one has the largest as 100, and is null where symmetry forbids the line. Only the main shares of the kinetic energy are given.", "The remaining notes are on the crystal's structure and ground state.", "r²SCAN+U can choose the wrong magnetic order, or give one to a crystal that really has none."], "caution": "Some of these results are doubtful; see the notes after them.", "structure": {"cell": {"a": 4.885, "b": 4.906, "c": 5.301, "alpha": 63.32, "beta": 89.68, "gamma": 61.19}, "sites": [["Pd", "1a", 0, 0, 0], ["Cr", "1f", 0.5, 0, 0.5], ["F", "2i", 0.1105, 0.1503, 0.253], ["F", "2i", 0.2517, 0.1565, 0.7422], ["F", "2i", 0.4269, 0.4607, 0.2674]], "relaxed_in": "r²SCAN+U (U = 1 eV on Cr)", "starting_structure": "a calculated one, made by putting other elements into a structure from the Materials Project or the Crystallography Open Database and relaxing it with the learned potential PET-OMat"}, "values": {"infrared_active_lines": 12, "strongest_line_cm-1": 539, "its_intensity_km_per_mol": 831, "total_intensity_km_per_mol": 2706, "highest_polar_longitudinal_frequency_cm-1": 654, "lines": [{"frequency_cm-1": 149, "symmetry": "Ag", "relative_intensity": null, "raman_active": true, "kinetic_energy": "F 100%"}, {"frequency_cm-1": 160, "symmetry": "Au", "relative_intensity": 4, "raman_active": false, "kinetic_energy": "F 89%"}, {"frequency_cm-1": 167, "symmetry": "Ag", "relative_intensity": null, "raman_active": true, "kinetic_energy": "F 100%"}, {"frequency_cm-1": 206, "symmetry": "Au", "relative_intensity": 0, "raman_active": false, "kinetic_energy": "F 95%"}, {"frequency_cm-1": 220, "symmetry": "Au", "relative_intensity": 9, "raman_active": false, "kinetic_energy": "F 56%, Pd 37%"}, {"frequency_cm-1": 239, "symmetry": "Au", "relative_intensity": 3, "raman_active": false, "kinetic_energy": "F 56%, Cr 24%, Pd 21%"}, {"frequency_cm-1": 250, "symmetry": "Ag", "relative_intensity": null, "raman_active": true, "kinetic_energy": "F 100%"}, {"frequency_cm-1": 251, "symmetry": "Au", "relative_intensity": 4, "raman_active": false, "kinetic_energy": "Pd 39%, F 31%, Cr 30%"}, {"frequency_cm-1": 277, "symmetry": "Au", "relative_intensity": 1, "raman_active": false, "kinetic_energy": "F 54%, Cr 38%"}, {"frequency_cm-1": 279, "symmetry": "Ag", "relative_intensity": null, "raman_active": true, "kinetic_energy": "F 100%"}, {"frequency_cm-1": 310, "symmetry": "Ag", "relative_intensity": null, "raman_active": true, "kinetic_energy": "F 100%"}, {"frequency_cm-1": 322, "symmetry": "Ag", "relative_intensity": null, "raman_active": true, "kinetic_energy": "F 100%"}, {"frequency_cm-1": 356, "symmetry": "Au", "relative_intensity": 10, "raman_active": false, "kinetic_energy": "F 72%", "motion": "stretches Pd–F"}, {"frequency_cm-1": 408, "symmetry": "Ag", "relative_intensity": null, "raman_active": true, "kinetic_energy": "F 100%", "motion": "stretches Cr–F and Pd–F"}, {"frequency_cm-1": 424, "symmetry": "Au", "relative_intensity": 8, "raman_active": false, "kinetic_energy": "F 49%, Cr 37%"}, {"frequency_cm-1": 436, "symmetry": "Au", "relative_intensity": 10, "raman_active": false, "kinetic_energy": "F 52%, Cr 35%", "motion": "stretches Cr–F"}, {"frequency_cm-1": 483, "symmetry": "Ag", "relative_intensity": null, "raman_active": true, "kinetic_energy": "F 100%", "motion": "stretches Pd–F and Cr–F"}, {"frequency_cm-1": 519, "symmetry": "Ag", "relative_intensity": null, "raman_active": true, "kinetic_energy": "F 100%", "motion": "stretches Cr–F and Pd–F"}, {"frequency_cm-1": 521, "symmetry": "Au", "relative_intensity": 97, "raman_active": false, "kinetic_energy": "F 80%", "motion": "stretches Pd–F and Cr–F"}, {"frequency_cm-1": 526, "symmetry": "Au", "relative_intensity": 78, "raman_active": false, "kinetic_energy": "F 81%", "motion": "stretches Pd–F and Cr–F"}, {"frequency_cm-1": 539, "symmetry": "Au", "relative_intensity": 100, "raman_active": false, "kinetic_energy": "F 59%, Cr 40%", "motion": "stretches Cr–F"}]}, "ground_state": {"method": "r²SCAN+U", "program": "dft", "energy_above_hull_meV_per_atom": 42, "magnetic_order": "antiferromagnetic"}, "notes_on_the_results": {"notes": ["The second strongest line, at 521 cm⁻¹, is 97% as strong as the strongest, so a small error could make them change places.", "The Born charges, as means over directions and each element's atoms, are 3.28 for Pd, 3.11 for Cr and −1.07 for F. A line's dipole needn't follow from the mean Born charges, since their principal values run from −2.42 to −0.38 for F.", "The remaining notes are on the crystal's structure and ground state.", "The crystal has moments on Pd, which has no U, and in our tests on such compounds the gap in r²SCAN+U was typically a third of HSE06's."]}, "run_times": {"this_property": ["r²SCAN+U finite-difference Γ-point phonons with their ground state (16 atoms, 120 k-points, spin-polarised): 6.3 min on 16 vCPUs (Intel Xeon).", "r²SCAN+U single point with Berry-phase polarisation, 25 runs (16 atoms, 280 k-points, spin-polarised): 15 to 89 s each on 16 vCPUs (Intel Xeon), summing to 27 min.", "HSE06 single point (16 atoms, 48 k-points, spin-polarised): 36 s on 16 vCPUs (Intel Xeon).", "HSE06 DFPT permittivity and Born charges with their ground state (16 atoms, 48 k-points, further k-points of its own for the field's response, spin-polarised): 8.4 min on 32 vCPUs (Intel Xeon).", "Together these used 13 vCPU-hours."]}}